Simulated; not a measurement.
{"formula": "Nb6MoRu", "space_group": "Pm-3", "property": "optical response and colour of a metal", "method": {"name": "r²SCAN", "program": "dft", "known_error": "In our tests on 21 metals, its reflectance near 633 nm missed the measured one by 4 percentage points in the median, but by 19 to 28 in copper, TiN and AuAl₂, and in an earlier test by 38 in VN."}, "notes": ["The spectrum is that of independent particles, without local fields or spin–orbit coupling. The free electrons' damping isn't calculated, but taken as 0.1 eV. The transitions between bands are smeared by 0.1 eV, and their lifetimes, which would smooth peaks and dips, are left out.", "A reflectance is a flat surface's at normal incidence, and the colour is that of its mirror reflection in daylight. They and ε are means over polarisations. The film is free-standing and has that mean ε, and the sunlight is AM1.5G. The sphere is far smaller than the wavelength, and a value for a range is a mean over photon energy.", "The lowest plasmon is taken as the first energy at which ε₁ rises through zero with an ε₂ under 2, or under 5 if that zero is sharp. The strongest peak of energy loss can lie far higher. Over 8 eV ε₁ often grazes zero, so the plasmon can be many eV wide, and another zero could have counted. Its energy hasn't been tested against measurement."], "caution": "The crystal's structure or ground state is in some doubt; see the notes after the results.", "structure": {"cell": {"a": 5.175}, "sites": [["Nb", "6f", 0.2515, 0, 0.5], ["Mo", "1a", 0, 0, 0], ["Ru", "1b", 0.5, 0.5, 0.5]], "relaxed_in": "r²SCAN", "starting_structure": "a calculated one from the Alexandria database"}, "values": {"unscreened_plasma_energy_of_free_electrons_eV": 3.87, "lowest_plasmon_eV": 10.62, "interband_onset_eV": null, "reflectance_percent": {"450 nm": 65, "550 nm": 68, "633 nm": 66, "650 nm": 66}, "permittivity_at_633_nm": {"ε1": -4.7, "ε2": 41}, "interband_ε2": {"0.5 eV": 135, "0.75 eV": 92, "1 eV": 62, "1.25 eV": 48, "1.5 eV": 43, "2 eV": 41, "3 eV": 21, "5 eV": 14}, "plasmonic_quality_−ε1/ε2_at_633_nm": 0.11, "colour_CIELAB": {"L*": 86, "a*": -1, "b*": 2, "C*": 2}, "sunlight_absorbed_by_an_opaque_piece_percent": 31, "daylight_through_a_10_nm_film_percent": 11, "absorption_of_a_small_sphere_in_water_um2_per_um3": {"400 to 700 nm": 9.1, "700 to 1350 nm": 3.1}, "mean_interband_ε2_from_800_to_2500_nm": 70}, "ground_state": {"method": "r²SCAN", "program": "dft", "energy_above_hull_meV_per_atom": 76, "magnetic_order": "none"}, "notes_on_the_results": {"notes": ["With the transitions between bands, the lowest plasmon lies at 10.62 eV, where the mean ε₁ rises through zero and ε₂, with the free electrons' part, is 1.1.", "The mean ε₂ of the transitions between bands is already over 1 at 0.3 eV, the lowest energy that is looked at, so no onset is given. A clear window, in which it stays under 1 just above the plasmon, is looked for only where the plasmon lies under 5 eV.", "The absorption of a small sphere of it in water has no strong, clear peak between 0.5 and 5 eV, but rises to 37 μm² per μm³ by 5 eV. The sphere's plasmon needs ε₁ near −3.5 and a small ε₂.", "The remaining notes are on the crystal's structure and ground state.", "The crystal lies 76 meV per atom above another structure of this formula, one from Alexandria in space group I4/mmm."]}, "run_times": {"this_property": ["r²SCAN single point with independent-particle optics (8 atoms, 432 k-points, 139 bands, k·p interpolation between the k-points): 54 s on 4 vCPUs (Intel Xeon)."]}}